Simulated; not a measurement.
{"material": "A monolayer of PbSnTe₂ (Sn and Te above, Pb and Te below), of SnS's type", "series": ["Monolayers of SnS's type, with X and Te above, Pb and Te below: the element X changes", "Monolayers of SnS's type, with Sn and Te above, X and Te below: the element X changes", "Monolayers of SnS's type, with Sn and X above, Pb and X below: the element X changes", "Monolayers of SnS's type, with Sn and X above, Pb and Te below: the element X changes", "Monolayers of SnS's type, with Sn and Te above, Pb and X below: the element X changes"], "method": "Plane-wave PAW DFT in VASP, with static nuclei and a dipole correction, for a free-standing layer. It's relaxed in r²SCAN+rVV10 at 500 eV and 10×10 k-points, and everything is relaxed again in each of r²SCAN, PBEsol and LDA. The polar form's lattice is relaxed. HSE06 gives single points on the r²SCAN+rVV10 structures, at 500 eV and 10×10 k-points. Levels are generalised Kohn–Sham ones, on the mesh and the lines of symmetry, or for HSE06 on its mesh and at the main method's edges and valleys. Spin–orbit coupling is left out unless it's named, and starts with spin were tried in r²SCAN+rVV10. The layer's type of structure is assumed, and it may never have been made in that form. The polar form is tested by shaking it and relaxing it again without symmetry, in one cell. A reversal is the same in every cell, on the polar form's lattice. Its path is a climbing-image elastic band without symmetry, by way of the lowest of several forms that lie midway between the polarities. Any other of those that lies under that band's top gets a band too, and the lowest top, to within 1%, is the barrier. It's tested for a lower way beside it, by its curvatures or, if it's a midway form, by a shake. HSE06's barrier is only the highest of its energies at the summits and wells of r²SCAN+rVV10's path, and not its own saddle's. Real layers switch by nuclei and moving walls, so the barrier gives no coercive field or Curie temperature. The FFT grids are set by hand, so that compared runs share them, and VASP warns wherever one is under its accurate size.", "definitions": "The layer has two puckered planes, in a rectangular cell of 4 atoms. Its polar shift is the metals' along x (armchair), against the chalcogens that they face across the layer. The polarisation is the dipole per area, from Berry phases on the straight way from no shift, and the effective charge is a metal's share of that dipole over the shift. The potential's step is the electrostatic potential in the vacuum above less that below, and so is positive where the dipole points up. An electron's vacuum level is that much higher below than above. The barrier is the top of the path over the polar form, with that form's lattice held. A free lattice could instead turn its polar axis by way of the form with the shift along the diagonal, which lies far lower.", "known_errors": ["Against measurements, r²SCAN+rVV10's mean absolute error, as a share of their mean, is 0.4% for lattice constants (16 values; 8% in changes between like cases, with 15 of 16 the right way; mark met); 21% for polar displacements in the types of NbOI₂ and CuInP₂S₆ (8 values, mostly too low; 33% in changes between like cases, with 5 of 5 the right way; mark missed); 5% for the metals' pairing in NbOI₂'s type (3 values, mostly too high; 16% in changes between like cases, with 3 of 3 the right way; mark met); and it's right on whether one cell is polar, antipolar or centred for 17 of 17 compounds (mark met). The marks are our own, and were set beforehand. Nearly all those measurements are of bulk crystals, and some at room temperature. They don't include the lattices of SnS, SnSe, GeS or GeSe, on which the methods differ far more.", "Polarisations and barriers weren't checked against measurements. In an early sample of these monolayers, r²SCAN+rVV10's barriers differ from the RPA's by 4.6% (4 cases, mostly above, and 8% at worst). A barrier depends steeply on the lattice. Repeats with other shakes and four times the search found no lower form, and moved the relaxed barriers by up to 0.2 meV a cell in SnS, GeSe and In₂Se₃, and 2.5 meV (0.9%) in CuInP₂S₆.", "In an early sample, Quantum ESPRESSO differs from VASP by 0.1% (2 cases, mostly below, and 0.8% at worst) in the polarisation, and 3.0% (2 cases, and 47% at worst) in the barrier. Each such percentage is the sum of the differences' sizes over the sum of the values'. A later case can differ by more than the sample's worst.", "Band edges and gaps weren't checked against measurements. These methods' gaps, HSE06's included, are usually under a free layer's quasiparticle gap.", "That coupling would move an edge on those atoms by tenths of an eV, and usually narrow the gap."], "verdict": {"r²SCAN+rVV10": "The polar form is a local minimum.", "r²SCAN": "The polar form is a local minimum.", "PBEsol": "It has no polar well of 0.1 meV a cell or more.", "LDA": "It has no polar well of 0.1 meV a cell or more.", "methods_agree_on_whether_it_has_a_stable_polar_form": "no"}, "form_relaxed_from_a_polar_start": {"r²SCAN+rVV10": {"lattice_A": [4.613, 4.558], "thickness_A": 3.15, "polar_shift_A": 0.149}, "r²SCAN": {"lattice_A": [4.664, 4.574], "thickness_A": 3.12, "polar_shift_A": 0.197}, "PBEsol": {"lattice_A": [4.517, 4.517], "thickness_A": 3.22, "polar_shift_A": -0.002}, "LDA": {"lattice_A": [4.478, 4.478], "thickness_A": 3.19, "polar_shift_A": -0.002}, "r²SCAN+rVV10_bonds_A": ["Pb: 1 Te at 2.98, 2 Te at 3.19, 2 Te at 3.31", "Sn: 1 Te at 2.92, 2 Te at 3.10, 2 Te at 3.41"], "polarisation_pC_per_m": {"r²SCAN+rVV10": 141.0, "r²SCAN": 175.0, "HSE06": 138.0}, "effective_charge_e": {"r²SCAN+rVV10": 6.2, "r²SCAN": 5.9, "HSE06": 6.1}, "potential's_step_V": {"r²SCAN+rVV10": -0.344, "r²SCAN": -0.356, "PBEsol": -0.267, "LDA": -0.247, "HSE06": -0.337}, "gap_eV": {"r²SCAN+rVV10": 1.133, "r²SCAN": 1.2, "PBEsol": 0.802, "LDA": 0.746, "HSE06": 1.306}, "valence_and_conduction_edges_against_the_vacuum_above_eV": {"r²SCAN+rVV10": [-4.516, -3.384], "r²SCAN": [-4.563, -3.363], "PBEsol": [-4.331, -3.528], "LDA": [-4.433, -3.687], "HSE06": [-4.618, -3.312]}, "their_places": {"r²SCAN+rVV10": ["0.83 of the way from Γ to X", "0.83 of the way from Γ to Y"], "HSE06": ["0.83 of the way from Γ to X", "0.83 of the way from Γ to Y"]}}, "other_forms'_energies_on_that_lattice_meV_per_cell": {"with no polar shift": {"r²SCAN+rVV10": 6.27, "r²SCAN": 14.72, "PBEsol": 0.0, "LDA": 0.01, "HSE06": 7.34}, "with the shift turned along y": {"r²SCAN+rVV10": 3.16, "r²SCAN": 8.15}, "with the cell's two metals shifted opposite ways": {"r²SCAN+rVV10": "relaxes to the polar form", "r²SCAN": "relaxes to the polar form", "PBEsol": "relaxes to no shift", "LDA": "relaxes to no shift"}, "relaxed from a start with the two planes slid opposite ways, and the metals close together between the chalcogens": {"r²SCAN+rVV10": 318.57, "r²SCAN": 315.03, "PBEsol": "relaxes to no shift", "LDA": "relaxes to no shift"}}, "other_forms'_energies_on_their_own_lattices_meV_per_cell": {"with no polar shift": {"r²SCAN+rVV10": 4.43, "r²SCAN": 9.56, "PBEsol": 0.0, "LDA": 0.01}, "with the shift along the diagonal": {"r²SCAN+rVV10": 1.07, "r²SCAN": 2.46, "PBEsol": "relaxes to no shift", "LDA": "relaxes to no shift"}}, "reversal_with_the_lattice_held": {"barrier_meV_per_cell": {"r²SCAN+rVV10": 3.17, "r²SCAN": 8.28, "HSE06": 3.46}, "methods_agree_that_the_top_is_above_the_polar_form": "yes", "route": {"r²SCAN+rVV10": "Relaxed along its whole length. At its top the shift is turned along y.", "r²SCAN": "Relaxed along its whole length. At its top the shift is turned along y."}, "r²SCAN+rVV10_path": {"distance_over_all_atoms_A": [0.0, 0.05, 0.1, 0.16, 0.23, 0.27, 0.31, 0.36, 0.41, 0.46], "energy_meV_per_cell": [0.0, 0.7, 2.1, 3.0, 3.2, 3.1, 2.8, 1.7, 0.6, 0.0], "polar_shift_A": [0.15, 0.13, 0.09, 0.06, 0.0, -0.04, -0.07, -0.1, -0.13, -0.15], "bonds_at_the_top_A": ["Pb: 1 Te at 2.97, 2 Te at 3.20, 2 Te at 3.29", "Sn: 1 Te at 2.92, 2 Te at 3.12, 1 Te at 3.38, 1 Te at 3.39"], "largest_force_left_at_the_top_eV_per_A": 0.002}}, "other_forms_in_larger_cells": {"search": "The learned potential PET-MAD relaxed 96 shaken starts in cells of 1×1, 2×1, 1×2, 3×1 and 2×2, on the polar form's lattice. r²SCAN+rVV10 then roughly relaxed its lowest other forms, which can lead back to one that is listed above.", "r²SCAN+rVV10": [{"cell": "2×2", "energy_over_the_polar_form_meV_per_cell": 0.0, "space_group_within_0.1_A": "Pm", "size_of_its_step_V": 0.35, "thickness_A": 3.15}, {"cell": "2×2", "energy_over_the_polar_form_meV_per_cell": 6.0, "space_group_within_0.1_A": "Cmm2", "size_of_its_step_V": 0.35, "thickness_A": 3.15}]}, "r²SCAN+rVV10_structure_relaxed_from_a_polar_start": {"cell_A": [[4.6128, 0.0, 0.0], [0.0, 4.5583, 0.0], [0.0, 0.0, 18.0]], "fractional_positions": {"Sn": "0.0682 0.0000 0.5746", "Pb": "0.5474 0.5000 0.4223", "Te": "0.5213 0.5000 0.5874; 0.0297 0.0000 0.4125"}}, "run_times": ["r²SCAN+rVV10 relaxation in VASP, 11 runs (4 atoms): 133 to 1,335 s each on 16 vCPUs (AMD EPYC, Intel Xeon).", "r²SCAN+rVV10 single point and bands in VASP (4 atoms): 85 s on 32 vCPUs (AMD EPYC).", "r²SCAN+rVV10 relaxation in VASP (4 atoms): 364 s on 8 vCPUs (AMD EPYC).", "r²SCAN+rVV10 elastic band in VASP, 3 runs (4 atoms): 1,322 to 1,946 s each on 32 vCPUs (AMD EPYC, Intel Xeon).", "r²SCAN+rVV10 Berry phases in VASP (4 atoms): 513 s on 32 vCPUs (AMD EPYC).", "r²SCAN relaxation in VASP, 10 runs (4 atoms): 409 to 1,341 s each on 16 vCPUs (AMD EPYC, Intel Xeon).", "r²SCAN single point and bands in VASP (4 atoms): 186 s on 32 vCPUs (AMD EPYC).", "r²SCAN relaxation in VASP (4 atoms): 957 s on 8 vCPUs (AMD EPYC).", "r²SCAN elastic band in VASP, 2 runs (4 atoms): 1,021 to 2,055 s each on 32 vCPUs (AMD EPYC, Intel Xeon).", "r²SCAN Berry phases in VASP (4 atoms): 500 s on 32 vCPUs (AMD EPYC).", "PBEsol relaxation in VASP, 6 runs (4 atoms): 45 to 1,154 s each on 8 vCPUs (AMD EPYC, Intel Xeon).", "PBEsol single point and bands in VASP (4 atoms): 94 s on 16 vCPUs (AMD EPYC).", "PBEsol single point and bands with spin–orbit coupling in VASP (4 atoms): 339 s on 32 vCPUs (AMD EPYC).", "PBEsol relaxation in VASP (4 atoms): 388 s on 16 vCPUs (AMD EPYC).", "LDA relaxation in VASP, 6 runs (4 atoms): 65 to 767 s each on 8 vCPUs (AMD EPYC, Intel Xeon).", "LDA single point and bands in VASP (4 atoms): 92 s on 16 vCPUs (AMD EPYC).", "LDA relaxation in VASP (4 atoms): 350 s on 16 vCPUs (AMD EPYC).", "HSE06 single point in VASP, 3 runs (4 atoms): 2,315 to 4,120 s each on 32 vCPUs (AMD EPYC, Intel Xeon).", "r²SCAN+rVV10 single points with spin in VASP, 2 runs (4 atoms): 441 to 699 s each on 16 vCPUs (AMD EPYC).", "HSE06 Berry phases in VASP (4 atoms): 8,088 s on 16 vCPUs (AMD EPYC).", "a search for other forms with the learned potential PET-MAD (16 atoms): 64 s on 16 vCPUs (AMD EPYC).", "r²SCAN+rVV10 relaxation in VASP, 4 runs (16 atoms): 309 to 2,444 s each on 32 vCPUs (AMD EPYC).", "r²SCAN+rVV10 single points in VASP (16 atoms): 409 s on 16 vCPUs (Intel Xeon)."]}